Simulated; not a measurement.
{"series": "Single H atoms in oxygen vacancies in amorphous In–Ga–Zn oxide (In:Ga:Zn = 1:3:2)", "what_changes": "the site, named by the metals about the O that was taken out", "about": "These values are gathered from the members' own records, and the series may have further members that aren't given here. A pair of members is compared in the methods that have both. The methods disagree on it if two put it in opposite orders, each by more than any stated margin, and it's otherwise too close to tell if one is within that margin. Signs are counted likewise. A percentage is null where the mean size is within the margin. Agreement between methods doesn't show that they're right.", "quantities": [{"quantity": "the level (+1/−1) from the conduction edge, in eV", "methods_and_checks": ["Plane-wave PAW DFT, in periodic amorphous cells of about 72 metal atoms that a learned potential quenched and r²SCAN relaxed. r²SCAN found the structures, and the hybrids are single points there. DD-PBE0 has 1/ε∞ of exact exchange, and HISS is a double range-separated hybrid. \"HSE06, relaxed\" is no single point, but has each structure converged again in HSE06. At each charge DFT relaxed starting structures about the site, and for a full shell that stayed there a learned potential proposed more. The lowest form at the site was taken, which needn't be the lowest in the cell. Where hops were searched, it then settled, step by step, into any lower minimum that it reaches with its electrons kept, either over less than 0.2 eV or, if that minimum is no hop away, by a way no higher than its lowest hop. Values are for the settled form unless they say otherwise. Only forms with the H on metal were searched, and a hydroxyl beside trapped electrons may lie lower. Further electrons count as the defect's if a metal within 4.2 Å of the H has a good share of them, so their trap may be a new bond beside it. Some starts at −1 moved metals or an O by 1 to 3 Å to make room for one, and how fast such a form arises is unknown. The learned potential followed up only the first round of those starts, and only where that gave a new or lower form. A formation energy has the Fermi level at the conduction edge, counts O from ½O₂ and H from ½H₂ at rest, and has Kumagai and Oba's correction for a charge's images. A level (q/q′) is the Fermi level at which those charges tie. Levels are counted from the same method's conduction edge in the perfect cell, with its atoms at rest, so a negative one is in the gap and a positive one in the band. A site that has no such form, as one that traps nothing, has no value. From each method's conduction edge, 29 levels lay on average 0.57 eV higher in r²SCAN than in the RPA with G₀W₀'s edge, and 0.40 higher in HSE06 (19 and 14% of G₀W₀'s gap). DD-PBE0's and HISS's differed from the RPA's by 2 and 5% of it (root mean squares), though their gaps are 17% wider. In a larger sample r²SCAN's offset from the RPA was about 60% greater in Ga₂O₃ than in In-rich films, and HSE06's 35% (from seven and eight levels), so both probably understate a fall in levels with Ga. Shallow forms may ionise in a larger cell, and are commonest in films with little Ga. We found no measured thermodynamic level or formation energy of this defect in an amorphous film, so those and their trends with composition are unchecked. In crystalline ZnO, r²SCAN makes H on an O site a shallow donor, as is observed. Five of hydrogen's harmonic wavenumbers in crystalline ZnO and In₂O₃ were 5.3% from measured ones in r²SCAN (root mean square, with the stretches' anharmonicity taken out), which just misses our bar of 5%. This defect's two were 8% low and 5% high. HSE06's gap of amorphous InGaZnO₄ is 21% under measured ones, and DD-PBE0's and HISS's are 8 to 9% over."], "members": [{"member": "cell 1, site 116 (InGa3)", "r²SCAN": 0.43, "HSE06": 0.22, "DD-PBE0": -0.22, "HISS": 0.02, "HSE06, relaxed": 0.17}, {"member": "cell 1, site 145 (Ga2Zn)", "r²SCAN": 0.79, "HSE06": 0.62, "DD-PBE0": 0.18, "HISS": 0.4, "HSE06, relaxed": 0.58}, {"member": "cell 1, site 87 (In2GaZn)", "r²SCAN": 0.47, "HSE06": 0.18, "DD-PBE0": -0.29, "HISS": -0.16, "HSE06, relaxed": 0.14}, {"member": "cell 2, site 142 (InGa2)", "r²SCAN": 0.16, "HSE06": -0.12, "DD-PBE0": -0.6, "HISS": -0.53, "HSE06, relaxed": -0.15}, {"member": "cell 2, site 167 (InGaZn)", "r²SCAN": 0.52, "HSE06": 0.31, "DD-PBE0": -0.18, "HISS": -0.1, "HSE06, relaxed": 0.29}, {"member": "cell 2, site 85 (GaZn3)", "r²SCAN": 0.58, "HSE06": 0.39, "DD-PBE0": -0.07, "HISS": 0.12, "HSE06, relaxed": 0.36}, {"member": "cell 3, site 119 (InGaZn)", "r²SCAN": 0.59, "HSE06": 0.4, "DD-PBE0": -0.05, "HISS": 0.13}, {"member": "cell 3, site 142 (In2GaZn)", "r²SCAN": 0.51, "HSE06": 0.13, "DD-PBE0": -0.4, "HISS": -0.42, "HSE06, relaxed": 0.1}, {"member": "cell 3, site 156 (Ga3)", "r²SCAN": 0.2, "HSE06": -0.04, "DD-PBE0": -0.52, "HISS": -0.48, "HSE06, relaxed": -0.08}, {"member": "cell 4, site 126 (InGaZn2)", "note": "Its trapped form is shallow in r²SCAN.", "r²SCAN": 0.54, "HSE06": 0.37, "DD-PBE0": -0.06, "HISS": 0.17, "HSE06, relaxed": 0.34}, {"member": "cell 4, site 145 (In2Ga)", "note": "Its trapped form is shallow in r²SCAN.", "r²SCAN": 0.5, "HSE06": 0.22, "DD-PBE0": -0.23, "HISS": -0.07, "HSE06, relaxed": 0.19}, {"member": "cell 4, site 157 (Ga3)", "r²SCAN": 0.53, "HSE06": 0.29, "DD-PBE0": -0.18, "HISS": -0.01, "HSE06, relaxed": 0.26}, {"member": "cell 5, site 123 (InGa2)", "r²SCAN": 0.82, "HSE06": 0.56, "DD-PBE0": 0.09, "HISS": 0.22, "HSE06, relaxed": 0.52}, {"member": "cell 5, site 165 (Ga2Zn)", "r²SCAN": 0.05, "HSE06": -0.2, "DD-PBE0": -0.65, "HISS": -0.47, "HSE06, relaxed": -0.24}, {"member": "cell 5, site 78 (InGaZn2)", "note": "Its trapped form is shallow in r²SCAN.", "r²SCAN": 0.82, "HSE06": 0.56, "DD-PBE0": 0.1, "HSE06, relaxed": 0.53}, {"member": "cell 6, site 122 (Ga2Zn2)", "r²SCAN": 0.81, "HSE06": 0.61, "DD-PBE0": 0.16, "HISS": 0.35, "HSE06, relaxed": 0.56}, {"member": "cell 6, site 134 (Ga2Zn)", "note": "Its trapped form is shallow in r²SCAN.", "r²SCAN": 0.37, "HSE06": 0.12, "DD-PBE0": -0.35, "HSE06, relaxed": 0.08}, {"member": "cell 6, site 142 (Ga2Zn)", "HSE06": 0.05, "DD-PBE0": -0.44, "HISS": -0.41, "HSE06, relaxed": 0.0}, {"member": "cell 7, site 104 (Ga2Zn)", "r²SCAN": 0.1, "HSE06": -0.14, "DD-PBE0": -0.59, "HISS": -0.41, "HSE06, relaxed": -0.17}, {"member": "cell 7, site 155 (Ga3Zn)", "r²SCAN": 0.79, "HSE06": 0.55, "DD-PBE0": 0.09, "HSE06, relaxed": 0.52}, {"member": "cell 7, site 80 (In2Ga)", "r²SCAN": 0.57, "HSE06": 0.3, "DD-PBE0": -0.16, "HISS": -0.02}, {"member": "cell 8, site 108 (GaZn3)", "r²SCAN": 1.02, "HSE06": 0.79, "DD-PBE0": 0.34, "HISS": 0.47, "HSE06, relaxed": 0.76}, {"member": "cell 8, site 142 (Ga3)", "HSE06": 0.06, "DD-PBE0": -0.38, "HISS": -0.23, "HSE06, relaxed": 0.03}, {"member": "cell 8, site 146 (In2GaZn)", "r²SCAN": 0.44, "HSE06": 0.21, "HISS": -0.12, "HSE06, relaxed": 0.16}]}, {"quantity": "the level (+1/−1) from the conduction edge once each charge has made the most downhill of its lowest few hops, if any, in eV", "methods_and_checks": ["Plane-wave PAW DFT, in periodic amorphous cells of about 72 metal atoms that a learned potential quenched and r²SCAN relaxed. r²SCAN found the structures, and the hybrids are single points there. DD-PBE0 has 1/ε∞ of exact exchange, and HISS is a double range-separated hybrid. \"HSE06, relaxed\" is no single point, but has each structure converged again in HSE06. At each charge DFT relaxed starting structures about the site, and for a full shell that stayed there a learned potential proposed more. The lowest form at the site was taken, which needn't be the lowest in the cell. Where hops were searched, it then settled, step by step, into any lower minimum that it reaches with its electrons kept, either over less than 0.2 eV or, if that minimum is no hop away, by a way no higher than its lowest hop. Values are for the settled form unless they say otherwise. Only forms with the H on metal were searched, and a hydroxyl beside trapped electrons may lie lower. Further electrons count as the defect's if a metal within 4.2 Å of the H has a good share of them, so their trap may be a new bond beside it. Some starts at −1 moved metals or an O by 1 to 3 Å to make room for one, and how fast such a form arises is unknown. The learned potential followed up only the first round of those starts, and only where that gave a new or lower form. A formation energy has the Fermi level at the conduction edge, counts O from ½O₂ and H from ½H₂ at rest, and has Kumagai and Oba's correction for a charge's images. A level (q/q′) is the Fermi level at which those charges tie. Levels are counted from the same method's conduction edge in the perfect cell, with its atoms at rest, so a negative one is in the gap and a positive one in the band. A site that has no such form, as one that traps nothing, has no value. From each method's conduction edge, 29 levels lay on average 0.57 eV higher in r²SCAN than in the RPA with G₀W₀'s edge, and 0.40 higher in HSE06 (19 and 14% of G₀W₀'s gap). DD-PBE0's and HISS's differed from the RPA's by 2 and 5% of it (root mean squares), though their gaps are 17% wider. In a larger sample r²SCAN's offset from the RPA was about 60% greater in Ga₂O₃ than in In-rich films, and HSE06's 35% (from seven and eight levels), so both probably understate a fall in levels with Ga. Shallow forms may ionise in a larger cell, and are commonest in films with little Ga. We found no measured thermodynamic level or formation energy of this defect in an amorphous film, so those and their trends with composition are unchecked. In crystalline ZnO, r²SCAN makes H on an O site a shallow donor, as is observed. Five of hydrogen's harmonic wavenumbers in crystalline ZnO and In₂O₃ were 5.3% from measured ones in r²SCAN (root mean square, with the stretches' anharmonicity taken out), which just misses our bar of 5%. This defect's two were 8% low and 5% high. HSE06's gap of amorphous InGaZnO₄ is 21% under measured ones, and DD-PBE0's and HISS's are 8 to 9% over."], "members": [{"member": "cell 1, site 116 (InGa3)", "r²SCAN": 0.43, "HSE06": 0.22, "DD-PBE0": -0.22, "HISS": 0.02, "HSE06, relaxed": 0.17}, {"member": "cell 1, site 145 (Ga2Zn)", "r²SCAN": 0.79, "HSE06": 0.62, "DD-PBE0": 0.18, "HISS": 0.4, "HSE06, relaxed": 0.58}, {"member": "cell 1, site 87 (In2GaZn)", "r²SCAN": 0.47, "HSE06": 0.18, "DD-PBE0": -0.29, "HISS": -0.16, "HSE06, relaxed": 0.14}, {"member": "cell 2, site 142 (InGa2)", "r²SCAN": 0.64, "HSE06": 0.42, "DD-PBE0": -0.08, "HISS": -0.04, "HSE06, relaxed": 0.39}, {"member": "cell 2, site 167 (InGaZn)", "r²SCAN": 0.57, "HSE06": 0.41, "DD-PBE0": -0.1, "HISS": -0.06, "HSE06, relaxed": 0.38}, {"member": "cell 2, site 85 (GaZn3)", "r²SCAN": 0.58, "HSE06": 0.39, "DD-PBE0": -0.07, "HISS": 0.12, "HSE06, relaxed": 0.36}, {"member": "cell 3, site 119 (InGaZn)", "r²SCAN": 0.59, "HSE06": 0.4, "DD-PBE0": -0.05, "HISS": 0.13}, {"member": "cell 3, site 142 (In2GaZn)", "r²SCAN": 0.76, "HSE06": 0.47, "DD-PBE0": -0.06, "HISS": -0.07, "HSE06, relaxed": 0.44}, {"member": "cell 3, site 156 (Ga3)", "r²SCAN": 0.2, "HSE06": -0.04, "DD-PBE0": -0.52, "HISS": -0.48, "HSE06, relaxed": -0.08}, {"member": "cell 4, site 126 (InGaZn2)", "note": "Its trapped form is shallow in r²SCAN.", "r²SCAN": 0.54, "HSE06": 0.37, "DD-PBE0": -0.06, "HISS": 0.17, "HSE06, relaxed": 0.34}, {"member": "cell 4, site 145 (In2Ga)", "note": "Its trapped form is shallow in r²SCAN.", "r²SCAN": 0.57, "HSE06": 0.33, "DD-PBE0": -0.14, "HISS": -0.01, "HSE06, relaxed": 0.31}, {"member": "cell 4, site 157 (Ga3)", "r²SCAN": 0.58, "HSE06": 0.36, "DD-PBE0": -0.08, "HISS": 0.12, "HSE06, relaxed": 0.33}, {"member": "cell 5, site 123 (InGa2)", "r²SCAN": 0.82, "HSE06": 0.56, "DD-PBE0": 0.09, "HISS": 0.22, "HSE06, relaxed": 0.52}, {"member": "cell 5, site 165 (Ga2Zn)", "r²SCAN": 0.34, "HSE06": 0.18, "HISS": -0.12, "HSE06, relaxed": 0.14}, {"member": "cell 5, site 78 (InGaZn2)", "note": "Its trapped form is shallow in r²SCAN.", "r²SCAN": 0.88, "HSE06": 0.64, "DD-PBE0": 0.17, "HISS": 0.29, "HSE06, relaxed": 0.61}, {"member": "cell 6, site 122 (Ga2Zn2)", "r²SCAN": 0.81, "HSE06": 0.61, "DD-PBE0": 0.16, "HISS": 0.35, "HSE06, relaxed": 0.56}, {"member": "cell 6, site 134 (Ga2Zn)", "note": "Its trapped form is shallow in r²SCAN.", "r²SCAN": 0.65, "HSE06": 0.42, "DD-PBE0": -0.06, "HISS": -0.03, "HSE06, relaxed": 0.38}, {"member": "cell 6, site 142 (Ga2Zn)", "HSE06": 0.05, "DD-PBE0": -0.44, "HISS": -0.41, "HSE06, relaxed": 0.0}, {"member": "cell 7, site 104 (Ga2Zn)", "r²SCAN": 0.44, "HSE06": 0.24, "DD-PBE0": -0.22, "HISS": -0.04, "HSE06, relaxed": 0.21}, {"member": "cell 7, site 155 (Ga3Zn)", "r²SCAN": 0.79, "HSE06": 0.55, "DD-PBE0": 0.09, "HSE06, relaxed": 0.52}, {"member": "cell 7, site 80 (In2Ga)", "r²SCAN": 0.8, "HSE06": 0.6, "DD-PBE0": 0.12, "HISS": 0.22, "HSE06, relaxed": 0.57}, {"member": "cell 8, site 108 (GaZn3)", "r²SCAN": 1.14, "DD-PBE0": 0.5, "HISS": 0.67}, {"member": "cell 8, site 142 (Ga3)", "r²SCAN": 0.6, "HSE06": 0.45, "DD-PBE0": -0.01, "HISS": 0.09, "HSE06, relaxed": 0.43}, {"member": "cell 8, site 146 (In2GaZn)", "r²SCAN": 0.44, "HSE06": 0.21, "HISS": -0.12, "HSE06, relaxed": 0.16}]}, {"quantity": "the formation energy at charge +1, in eV", "methods_and_checks": ["Plane-wave PAW DFT, in periodic amorphous cells of about 72 metal atoms that a learned potential quenched and r²SCAN relaxed. r²SCAN found the structures, and the hybrids are single points there. DD-PBE0 has 1/ε∞ of exact exchange, and HISS is a double range-separated hybrid. \"HSE06, relaxed\" is no single point, but has each structure converged again in HSE06. At each charge DFT relaxed starting structures about the site, and for a full shell that stayed there a learned potential proposed more. The lowest form at the site was taken, which needn't be the lowest in the cell. Where hops were searched, it then settled, step by step, into any lower minimum that it reaches with its electrons kept, either over less than 0.2 eV or, if that minimum is no hop away, by a way no higher than its lowest hop. Values are for the settled form unless they say otherwise. Only forms with the H on metal were searched, and a hydroxyl beside trapped electrons may lie lower. Further electrons count as the defect's if a metal within 4.2 Å of the H has a good share of them, so their trap may be a new bond beside it. Some starts at −1 moved metals or an O by 1 to 3 Å to make room for one, and how fast such a form arises is unknown. The learned potential followed up only the first round of those starts, and only where that gave a new or lower form. A formation energy has the Fermi level at the conduction edge, counts O from ½O₂ and H from ½H₂ at rest, and has Kumagai and Oba's correction for a charge's images. A level (q/q′) is the Fermi level at which those charges tie. Levels are counted from the same method's conduction edge in the perfect cell, with its atoms at rest, so a negative one is in the gap and a positive one in the band. A site that has no such form, as one that traps nothing, has no value. From each method's conduction edge, 29 levels lay on average 0.57 eV higher in r²SCAN than in the RPA with G₀W₀'s edge, and 0.40 higher in HSE06 (19 and 14% of G₀W₀'s gap). DD-PBE0's and HISS's differed from the RPA's by 2 and 5% of it (root mean squares), though their gaps are 17% wider. In a larger sample r²SCAN's offset from the RPA was about 60% greater in Ga₂O₃ than in In-rich films, and HSE06's 35% (from seven and eight levels), so both probably understate a fall in levels with Ga. Shallow forms may ionise in a larger cell, and are commonest in films with little Ga. We found no measured thermodynamic level or formation energy of this defect in an amorphous film, so those and their trends with composition are unchecked. In crystalline ZnO, r²SCAN makes H on an O site a shallow donor, as is observed. Five of hydrogen's harmonic wavenumbers in crystalline ZnO and In₂O₃ were 5.3% from measured ones in r²SCAN (root mean square, with the stretches' anharmonicity taken out), which just misses our bar of 5%. This defect's two were 8% low and 5% high. HSE06's gap of amorphous InGaZnO₄ is 21% under measured ones, and DD-PBE0's and HISS's are 8 to 9% over."], "members": [{"member": "cell 1, site 116 (InGa3)", "r²SCAN": 3.63, "HSE06": 3.79, "DD-PBE0": 4.33, "HISS": 4.53, "HSE06, relaxed": 3.83}, {"member": "cell 1, site 145 (Ga2Zn)", "r²SCAN": 2.9, "HSE06": 3.03, "DD-PBE0": 3.57, "HISS": 3.75, "HSE06, relaxed": 3.08}, {"member": "cell 1, site 87 (In2GaZn)", "r²SCAN": 3.08, "HSE06": 3.09, "DD-PBE0": 3.57, "HISS": 3.6, "HSE06, relaxed": 3.13}, {"member": "cell 2, site 142 (InGa2)", "r²SCAN": 4.31, "HSE06": 4.43, "DD-PBE0": 4.96, "HISS": 5.15, "HSE06, relaxed": 4.45}, {"member": "cell 2, site 167 (InGaZn)", "r²SCAN": 3.3, "HSE06": 3.44, "DD-PBE0": 3.97, "HISS": 4.14, "HSE06, relaxed": 3.46}, {"member": "cell 2, site 85 (GaZn3)", "r²SCAN": 3.18, "HSE06": 3.3, "DD-PBE0": 3.84, "HISS": 4.0, "HSE06, relaxed": 3.32}, {"member": "cell 3, site 119 (InGaZn)", "r²SCAN": 3.53, "HSE06": 3.62, "DD-PBE0": 4.13, "HISS": 4.26, "HSE06, relaxed": 3.65}, {"member": "cell 3, site 142 (In2GaZn)", "r²SCAN": 3.25, "HSE06": 3.53, "DD-PBE0": 4.15, "HISS": 4.5, "HSE06, relaxed": 3.57}, {"member": "cell 3, site 156 (Ga3)", "r²SCAN": 3.91, "HSE06": 4.05, "DD-PBE0": 4.6, "HISS": 4.85, "HSE06, relaxed": 4.09}, {"member": "cell 4, site 126 (InGaZn2)", "r²SCAN": 3.34, "HSE06": 3.36, "DD-PBE0": 3.86, "HISS": 3.92, "HSE06, relaxed": 3.39}, {"member": "cell 4, site 145 (In2Ga)", "r²SCAN": 3.64, "HSE06": 3.73, "DD-PBE0": 4.26, "HISS": 4.4, "HSE06, relaxed": 3.75}, {"member": "cell 4, site 157 (Ga3)", "r²SCAN": 4.47, "HSE06": 4.62, "DD-PBE0": 5.16, "HISS": 5.3, "HSE06, relaxed": 4.64}, {"member": "cell 5, site 123 (InGa2)", "r²SCAN": 3.74, "HSE06": 3.83, "DD-PBE0": 4.34, "HISS": 4.5, "HSE06, relaxed": 3.86}, {"member": "cell 5, site 165 (Ga2Zn)", "r²SCAN": 4.38, "HSE06": 4.56, "DD-PBE0": 5.08, "HISS": 5.22, "HSE06, relaxed": 4.58}, {"member": "cell 5, site 78 (InGaZn2)", "r²SCAN": 2.96, "HSE06": 3.07, "DD-PBE0": 3.6, "HISS": 3.68, "HSE06, relaxed": 3.1}, {"member": "cell 6, site 122 (Ga2Zn2)", "r²SCAN": 3.53, "HSE06": 3.6, "DD-PBE0": 4.12, "HISS": 4.18, "HSE06, relaxed": 3.66}, {"member": "cell 6, site 134 (Ga2Zn)", "r²SCAN": 3.98, "HSE06": 4.13, "DD-PBE0": 4.67, "HISS": 4.89, "HSE06, relaxed": 4.18}, {"member": "cell 6, site 142 (Ga2Zn)", "r²SCAN": 3.95, "HSE06": 4.19, "DD-PBE0": 4.77, "HISS": 5.15, "HSE06, relaxed": 4.25}, {"member": "cell 7, site 104 (Ga2Zn)", "r²SCAN": 3.92, "HSE06": 4.11, "DD-PBE0": 4.63, "HISS": 4.77, "HSE06, relaxed": 4.15}, {"member": "cell 7, site 155 (Ga3Zn)", "r²SCAN": 3.37, "HSE06": 3.43, "DD-PBE0": 3.93, "HISS": 3.94, "HSE06, relaxed": 3.46}, {"member": "cell 7, site 80 (In2Ga)", "r²SCAN": 3.36, "HSE06": 3.49, "DD-PBE0": 4.0, "HISS": 4.14, "HSE06, relaxed": 3.52}, {"member": "cell 8, site 108 (GaZn3)", "r²SCAN": 3.43, "HSE06": 3.53, "DD-PBE0": 4.02, "HISS": 4.1, "HSE06, relaxed": 3.55}, {"member": "cell 8, site 142 (Ga3)", "r²SCAN": 4.59, "HSE06": 4.66, "DD-PBE0": 5.18, "HISS": 5.35, "HSE06, relaxed": 4.68}, {"member": "cell 8, site 146 (In2GaZn)", "r²SCAN": 3.47, "HSE06": 3.57, "DD-PBE0": 4.1, "HISS": 4.28, "HSE06, relaxed": 3.59}], "agreement": {"margin": 0.05, "all methods": {"on_each_member's_sign": {"agree": 24, "disagree": 0}, "on_each_pair's_order": {"agree": 236, "disagree": 16, "too_close_to_tell": 24}}, "HSE06 against r²SCAN": {"on_each_member's_sign": {"agree": 24, "disagree": 0}, "on_each_pair's_order": {"agree": 249, "disagree": 2, "too_close_to_tell": 25}, "mean_difference": 0.122, "mean_absolute_difference_as_percent_of_the_mean_size": 3.4, "mean_absolute_difference_in_changes_between_members_as_percent_of_their_mean_size": 12.7}, "DD-PBE0 against r²SCAN": {"on_each_member's_sign": {"agree": 24, "disagree": 0}, "on_each_pair's_order": {"agree": 244, "disagree": 4, "too_close_to_tell": 28}, "mean_difference": 0.651, "mean_absolute_difference_as_percent_of_the_mean_size": 17.9, "mean_absolute_difference_in_changes_between_members_as_percent_of_their_mean_size": 17.3}, "HISS against r²SCAN": {"on_each_member's_sign": {"agree": 24, "disagree": 0}, "on_each_pair's_order": {"agree": 237, "disagree": 15, "too_close_to_tell": 24}, "mean_difference": 0.807, "mean_absolute_difference_as_percent_of_the_mean_size": 22.2, "mean_absolute_difference_in_changes_between_members_as_percent_of_their_mean_size": 33.2}, "HSE06, relaxed against r²SCAN": {"on_each_member's_sign": {"agree": 24, "disagree": 0}, "on_each_pair's_order": {"agree": 251, "disagree": 2, "too_close_to_tell": 23}, "mean_difference": 0.155, "mean_absolute_difference_as_percent_of_the_mean_size": 4.3, "mean_absolute_difference_in_changes_between_members_as_percent_of_their_mean_size": 13.5}}}, {"quantity": "the formation energy at charge −1, in eV", "methods_and_checks": ["Plane-wave PAW DFT, in periodic amorphous cells of about 72 metal atoms that a learned potential quenched and r²SCAN relaxed. r²SCAN found the structures, and the hybrids are single points there. DD-PBE0 has 1/ε∞ of exact exchange, and HISS is a double range-separated hybrid. \"HSE06, relaxed\" is no single point, but has each structure converged again in HSE06. At each charge DFT relaxed starting structures about the site, and for a full shell that stayed there a learned potential proposed more. The lowest form at the site was taken, which needn't be the lowest in the cell. Where hops were searched, it then settled, step by step, into any lower minimum that it reaches with its electrons kept, either over less than 0.2 eV or, if that minimum is no hop away, by a way no higher than its lowest hop. Values are for the settled form unless they say otherwise. Only forms with the H on metal were searched, and a hydroxyl beside trapped electrons may lie lower. Further electrons count as the defect's if a metal within 4.2 Å of the H has a good share of them, so their trap may be a new bond beside it. Some starts at −1 moved metals or an O by 1 to 3 Å to make room for one, and how fast such a form arises is unknown. The learned potential followed up only the first round of those starts, and only where that gave a new or lower form. A formation energy has the Fermi level at the conduction edge, counts O from ½O₂ and H from ½H₂ at rest, and has Kumagai and Oba's correction for a charge's images. A level (q/q′) is the Fermi level at which those charges tie. Levels are counted from the same method's conduction edge in the perfect cell, with its atoms at rest, so a negative one is in the gap and a positive one in the band. A site that has no such form, as one that traps nothing, has no value. From each method's conduction edge, 29 levels lay on average 0.57 eV higher in r²SCAN than in the RPA with G₀W₀'s edge, and 0.40 higher in HSE06 (19 and 14% of G₀W₀'s gap). DD-PBE0's and HISS's differed from the RPA's by 2 and 5% of it (root mean squares), though their gaps are 17% wider. In a larger sample r²SCAN's offset from the RPA was about 60% greater in Ga₂O₃ than in In-rich films, and HSE06's 35% (from seven and eight levels), so both probably understate a fall in levels with Ga. Shallow forms may ionise in a larger cell, and are commonest in films with little Ga. We found no measured thermodynamic level or formation energy of this defect in an amorphous film, so those and their trends with composition are unchecked. In crystalline ZnO, r²SCAN makes H on an O site a shallow donor, as is observed. Five of hydrogen's harmonic wavenumbers in crystalline ZnO and In₂O₃ were 5.3% from measured ones in r²SCAN (root mean square, with the stretches' anharmonicity taken out), which just misses our bar of 5%. This defect's two were 8% low and 5% high. HSE06's gap of amorphous InGaZnO₄ is 21% under measured ones, and DD-PBE0's and HISS's are 8 to 9% over."], "members": [{"member": "cell 1, site 116 (InGa3)", "r²SCAN": 4.48, "HSE06": 4.23, "DD-PBE0": 3.89, "HISS": 4.56, "HSE06, relaxed": 4.16}, {"member": "cell 1, site 145 (Ga2Zn)", "r²SCAN": 4.49, "HSE06": 4.27, "DD-PBE0": 3.93, "HISS": 4.56, "HSE06, relaxed": 4.25}, {"member": "cell 1, site 87 (In2GaZn)", "r²SCAN": 4.02, "HSE06": 3.45, "DD-PBE0": 2.99, "HISS": 3.27, "HSE06, relaxed": 3.41}, {"member": "cell 2, site 142 (InGa2)", "r²SCAN": 4.63, "HSE06": 4.19, "DD-PBE0": 3.76, "HISS": 4.09, "HSE06, relaxed": 4.15}, {"member": "cell 2, site 167 (InGaZn)", "r²SCAN": 4.34, "HSE06": 4.06, "DD-PBE0": 3.61, "HISS": 3.94, "HSE06, relaxed": 4.03}, {"member": "cell 2, site 85 (GaZn3)", "r²SCAN": 4.34, "HSE06": 4.07, "DD-PBE0": 3.71, "HISS": 4.24, "HSE06, relaxed": 4.03}, {"member": "cell 3, site 119 (InGaZn)", "r²SCAN": 4.72, "HSE06": 4.41, "DD-PBE0": 4.04, "HISS": 4.51}, {"member": "cell 3, site 142 (In2GaZn)", "r²SCAN": 4.27, "HSE06": 3.79, "DD-PBE0": 3.35, "HISS": 3.66, "HSE06, relaxed": 3.77}, {"member": "cell 3, site 156 (Ga3)", "r²SCAN": 4.31, "HSE06": 3.98, "DD-PBE0": 3.57, "HISS": 3.9, "HSE06, relaxed": 3.94}, {"member": "cell 4, site 126 (InGaZn2)", "note": "Its trapped form is shallow in r²SCAN.", "r²SCAN": 4.42, "HSE06": 4.1, "DD-PBE0": 3.74, "HISS": 4.26, "HSE06, relaxed": 4.07}, {"member": "cell 4, site 145 (In2Ga)", "note": "Its trapped form is shallow in r²SCAN.", "r²SCAN": 4.64, "HSE06": 4.18, "DD-PBE0": 3.8, "HISS": 4.27, "HSE06, relaxed": 4.14}, {"member": "cell 4, site 157 (Ga3)", "r²SCAN": 5.52, "HSE06": 5.19, "DD-PBE0": 4.81, "HISS": 5.28, "HSE06, relaxed": 5.16}, {"member": "cell 5, site 123 (InGa2)", "r²SCAN": 5.39, "HSE06": 4.94, "DD-PBE0": 4.53, "HISS": 4.94, "HSE06, relaxed": 4.9}, {"member": "cell 5, site 165 (Ga2Zn)", "r²SCAN": 4.47, "HSE06": 4.15, "DD-PBE0": 3.79, "HISS": 4.28, "HSE06, relaxed": 4.11}, {"member": "cell 5, site 78 (InGaZn2)", "note": "Its trapped form is shallow in r²SCAN.", "r²SCAN": 4.59, "HSE06": 4.19, "DD-PBE0": 3.8, "HISS": 4.24, "HSE06, relaxed": 4.16}, {"member": "cell 6, site 122 (Ga2Zn2)", "r²SCAN": 5.15, "HSE06": 4.83, "DD-PBE0": 4.44, "HISS": 4.88, "HSE06, relaxed": 4.79}, {"member": "cell 6, site 134 (Ga2Zn)", "note": "Its trapped form is shallow in r²SCAN.", "r²SCAN": 4.71, "HSE06": 4.37, "DD-PBE0": 3.97, "HISS": 4.34, "HSE06, relaxed": 4.34}, {"member": "cell 6, site 142 (Ga2Zn)", "r²SCAN": 4.58, "HSE06": 4.29, "DD-PBE0": 3.9, "HISS": 4.32, "HSE06, relaxed": 4.26}, {"member": "cell 7, site 104 (Ga2Zn)", "r²SCAN": 4.12, "HSE06": 3.83, "DD-PBE0": 3.44, "HISS": 3.95, "HSE06, relaxed": 3.8}, {"member": "cell 7, site 155 (Ga3Zn)", "r²SCAN": 4.95, "HSE06": 4.54, "DD-PBE0": 4.12, "HISS": 4.5, "HSE06, relaxed": 4.49}, {"member": "cell 7, site 80 (In2Ga)", "r²SCAN": 4.5, "HSE06": 4.08, "DD-PBE0": 3.68, "HISS": 4.1, "HSE06, relaxed": 4.05}, {"member": "cell 8, site 108 (GaZn3)", "r²SCAN": 5.48, "HSE06": 5.12, "DD-PBE0": 4.71, "HISS": 5.04, "HSE06, relaxed": 5.08}, {"member": "cell 8, site 142 (Ga3)", "r²SCAN": 5.09, "HSE06": 4.79, "DD-PBE0": 4.42, "HISS": 4.89, "HSE06, relaxed": 4.75}, {"member": "cell 8, site 146 (In2GaZn)", "r²SCAN": 4.36, "HSE06": 3.99, "DD-PBE0": 3.59, "HISS": 4.04, "HSE06, relaxed": 3.91}], "agreement": {"margin": 0.05, "all methods": {"on_each_member's_sign": {"agree": 24, "disagree": 0}, "on_each_pair's_order": {"agree": 215, "disagree": 20, "too_close_to_tell": 41}}, "HSE06 against r²SCAN": {"on_each_member's_sign": {"agree": 24, "disagree": 0}, "on_each_pair's_order": {"agree": 237, "disagree": 4, "too_close_to_tell": 35}, "mean_difference": -0.355, "mean_absolute_difference_as_percent_of_the_mean_size": 7.6, "mean_absolute_difference_in_changes_between_members_as_percent_of_their_mean_size": 20.5}, "DD-PBE0 against r²SCAN": {"on_each_member's_sign": {"agree": 24, "disagree": 0}, "on_each_pair's_order": {"agree": 235, "disagree": 9, "too_close_to_tell": 32}, "mean_difference": -0.749, "mean_absolute_difference_as_percent_of_the_mean_size": 16.1, "mean_absolute_difference_in_changes_between_members_as_percent_of_their_mean_size": 26.4}, "HISS against r²SCAN": {"on_each_member's_sign": {"agree": 24, "disagree": 0}, "on_each_pair's_order": {"agree": 217, "disagree": 18, "too_close_to_tell": 41}, "mean_difference": -0.313, "mean_absolute_difference_as_percent_of_the_mean_size": 7.0, "mean_absolute_difference_in_changes_between_members_as_percent_of_their_mean_size": 47.5}, "HSE06, relaxed against r²SCAN": {"on_each_member's_sign": {"agree": 23, "disagree": 0}, "on_each_pair's_order": {"agree": 215, "disagree": 4, "too_close_to_tell": 34}, "mean_difference": -0.396, "mean_absolute_difference_as_percent_of_the_mean_size": 8.5, "mean_absolute_difference_in_changes_between_members_as_percent_of_their_mean_size": 20.7}}}, {"quantity": "the energy of filling the same site's vacancy from H₂, from charge 0 to +1, for each H and with electrons at the conduction edge, in eV", "methods_and_checks": ["Plane-wave PAW DFT, in periodic amorphous cells of about 72 metal atoms that a learned potential quenched and r²SCAN relaxed. r²SCAN found the structures, and the hybrids are single points there. DD-PBE0 has 1/ε∞ of exact exchange, and HISS is a double range-separated hybrid. \"HSE06, relaxed\" is no single point, but has each structure converged again in HSE06. At each charge DFT relaxed starting structures about the site, and for a full shell that stayed there a learned potential proposed more. The lowest form at the site was taken, which needn't be the lowest in the cell. Where hops were searched, it then settled, step by step, into any lower minimum that it reaches with its electrons kept, either over less than 0.2 eV or, if that minimum is no hop away, by a way no higher than its lowest hop. Values are for the settled form unless they say otherwise. Only forms with the H on metal were searched, and a hydroxyl beside trapped electrons may lie lower. Further electrons count as the defect's if a metal within 4.2 Å of the H has a good share of them, so their trap may be a new bond beside it. Some starts at −1 moved metals or an O by 1 to 3 Å to make room for one, and how fast such a form arises is unknown. The learned potential followed up only the first round of those starts, and only where that gave a new or lower form. A formation energy has the Fermi level at the conduction edge, counts O from ½O₂ and H from ½H₂ at rest, and has Kumagai and Oba's correction for a charge's images. A level (q/q′) is the Fermi level at which those charges tie. Levels are counted from the same method's conduction edge in the perfect cell, with its atoms at rest, so a negative one is in the gap and a positive one in the band. A site that has no such form, as one that traps nothing, has no value. From each method's conduction edge, 29 levels lay on average 0.57 eV higher in r²SCAN than in the RPA with G₀W₀'s edge, and 0.40 higher in HSE06 (19 and 14% of G₀W₀'s gap). DD-PBE0's and HISS's differed from the RPA's by 2 and 5% of it (root mean squares), though their gaps are 17% wider. In a larger sample r²SCAN's offset from the RPA was about 60% greater in Ga₂O₃ than in In-rich films, and HSE06's 35% (from seven and eight levels), so both probably understate a fall in levels with Ga. Shallow forms may ionise in a larger cell, and are commonest in films with little Ga. We found no measured thermodynamic level or formation energy of this defect in an amorphous film, so those and their trends with composition are unchecked. In crystalline ZnO, r²SCAN makes H on an O site a shallow donor, as is observed. Five of hydrogen's harmonic wavenumbers in crystalline ZnO and In₂O₃ were 5.3% from measured ones in r²SCAN (root mean square, with the stretches' anharmonicity taken out), which just misses our bar of 5%. This defect's two were 8% low and 5% high. HSE06's gap of amorphous InGaZnO₄ is 21% under measured ones, and DD-PBE0's and HISS's are 8 to 9% over."], "members": [{"member": "cell 1, site 116 (InGa3)", "r²SCAN": -0.07, "DD-PBE0": 0.71, "HISS": 0.54, "HSE06, relaxed": 0.31}, {"member": "cell 1, site 145 (Ga2Zn)", "r²SCAN": -0.7, "HSE06": -0.45, "DD-PBE0": 0.0, "HISS": -0.09, "HSE06, relaxed": -0.42}, {"member": "cell 1, site 87 (In2GaZn)", "r²SCAN": -0.02, "HSE06": 0.31, "DD-PBE0": 0.74, "HISS": 0.52, "HSE06, relaxed": 0.34}, {"member": "cell 2, site 142 (InGa2)", "r²SCAN": 0.18, "HSE06": 0.49, "DD-PBE0": 0.94, "HISS": 0.8, "HSE06, relaxed": 0.51}, {"member": "cell 2, site 85 (GaZn3)", "r²SCAN": -0.61, "HSE06": -0.34, "DD-PBE0": 0.09, "HISS": -0.11, "HSE06, relaxed": -0.31}, {"member": "cell 3, site 119 (InGaZn)", "r²SCAN": -0.3, "HSE06": -0.04, "DD-PBE0": 0.38, "HISS": 0.15, "HSE06, relaxed": -0.01}, {"member": "cell 3, site 142 (In2GaZn)", "r²SCAN": -0.3, "HSE06": 0.19, "DD-PBE0": 0.73, "HISS": 0.78, "HSE06, relaxed": 0.22}, {"member": "cell 3, site 156 (Ga3)", "r²SCAN": -0.31, "HSE06": -0.09, "DD-PBE0": 0.34, "HISS": 0.16, "HSE06, relaxed": -0.05}, {"member": "cell 4, site 145 (In2Ga)", "r²SCAN": -0.03, "DD-PBE0": 0.7, "HISS": 0.48, "HSE06, relaxed": 0.29}, {"member": "cell 4, site 157 (Ga3)", "r²SCAN": -0.11, "HSE06": 0.15, "DD-PBE0": 0.56, "HISS": 0.31, "HSE06, relaxed": 0.17}, {"member": "cell 5, site 123 (InGa2)", "r²SCAN": -0.54, "HSE06": -0.19, "HISS": 0.1, "HSE06, relaxed": -0.16}, {"member": "cell 5, site 165 (Ga2Zn)", "r²SCAN": -0.18, "HSE06": 0.11, "DD-PBE0": 0.52, "HSE06, relaxed": 0.14}, {"member": "cell 5, site 78 (InGaZn2)", "r²SCAN": -0.04, "HSE06": 0.26, "DD-PBE0": 0.69, "HISS": 0.46, "HSE06, relaxed": 0.29}, {"member": "cell 6, site 122 (Ga2Zn2)", "r²SCAN": -0.33, "HSE06": -0.09, "DD-PBE0": 0.31, "HISS": 0.01, "HSE06, relaxed": -0.05}, {"member": "cell 6, site 134 (Ga2Zn)", "r²SCAN": 0.21, "HSE06": 0.49, "HISS": 0.77, "HSE06, relaxed": 0.53}, {"member": "cell 6, site 142 (Ga2Zn)", "r²SCAN": -0.3, "HSE06": 0.08, "DD-PBE0": 0.57, "HISS": 0.6, "HSE06, relaxed": 0.14}, {"member": "cell 7, site 104 (Ga2Zn)", "r²SCAN": 0.13, "HSE06": 0.43, "DD-PBE0": 0.88, "HISS": 0.75, "HSE06, relaxed": 0.46}, {"member": "cell 7, site 155 (Ga3Zn)"}, {"member": "cell 7, site 80 (In2Ga)", "r²SCAN": 0.01, "HSE06": 0.36, "DD-PBE0": 0.8, "HISS": 0.59, "HSE06, relaxed": 0.4}, {"member": "cell 8, site 108 (GaZn3)", "r²SCAN": -0.62, "HSE06": -0.37, "DD-PBE0": 0.06, "HISS": -0.11, "HSE06, relaxed": -0.34}, {"member": "cell 8, site 142 (Ga3)", "r²SCAN": 0.14, "HSE06": 0.35, "DD-PBE0": 0.76, "HISS": 0.53}, {"member": "cell 8, site 146 (In2GaZn)", "r²SCAN": -0.52, "HSE06": -0.19, "HISS": 0.06, "HSE06, relaxed": -0.15}]}, {"quantity": "the energy of filling the same site's vacancy from H₂, from charge +2 to +1, for each H and with electrons at the conduction edge, in eV", "methods_and_checks": ["Plane-wave PAW DFT, in periodic amorphous cells of about 72 metal atoms that a learned potential quenched and r²SCAN relaxed. r²SCAN found the structures, and the hybrids are single points there. DD-PBE0 has 1/ε∞ of exact exchange, and HISS is a double range-separated hybrid. \"HSE06, relaxed\" is no single point, but has each structure converged again in HSE06. At each charge DFT relaxed starting structures about the site, and for a full shell that stayed there a learned potential proposed more. The lowest form at the site was taken, which needn't be the lowest in the cell. Where hops were searched, it then settled, step by step, into any lower minimum that it reaches with its electrons kept, either over less than 0.2 eV or, if that minimum is no hop away, by a way no higher than its lowest hop. Values are for the settled form unless they say otherwise. Only forms with the H on metal were searched, and a hydroxyl beside trapped electrons may lie lower. Further electrons count as the defect's if a metal within 4.2 Å of the H has a good share of them, so their trap may be a new bond beside it. Some starts at −1 moved metals or an O by 1 to 3 Å to make room for one, and how fast such a form arises is unknown. The learned potential followed up only the first round of those starts, and only where that gave a new or lower form. A formation energy has the Fermi level at the conduction edge, counts O from ½O₂ and H from ½H₂ at rest, and has Kumagai and Oba's correction for a charge's images. A level (q/q′) is the Fermi level at which those charges tie. Levels are counted from the same method's conduction edge in the perfect cell, with its atoms at rest, so a negative one is in the gap and a positive one in the band. A site that has no such form, as one that traps nothing, has no value. From each method's conduction edge, 29 levels lay on average 0.57 eV higher in r²SCAN than in the RPA with G₀W₀'s edge, and 0.40 higher in HSE06 (19 and 14% of G₀W₀'s gap). DD-PBE0's and HISS's differed from the RPA's by 2 and 5% of it (root mean squares), though their gaps are 17% wider. In a larger sample r²SCAN's offset from the RPA was about 60% greater in Ga₂O₃ than in In-rich films, and HSE06's 35% (from seven and eight levels), so both probably understate a fall in levels with Ga. Shallow forms may ionise in a larger cell, and are commonest in films with little Ga. We found no measured thermodynamic level or formation energy of this defect in an amorphous film, so those and their trends with composition are unchecked. In crystalline ZnO, r²SCAN makes H on an O site a shallow donor, as is observed. Five of hydrogen's harmonic wavenumbers in crystalline ZnO and In₂O₃ were 5.3% from measured ones in r²SCAN (root mean square, with the stretches' anharmonicity taken out), which just misses our bar of 5%. This defect's two were 8% low and 5% high. HSE06's gap of amorphous InGaZnO₄ is 21% under measured ones, and DD-PBE0's and HISS's are 8 to 9% over."], "members": [{"member": "cell 1, site 116 (InGa3)", "r²SCAN": -0.09, "HSE06": -0.33, "DD-PBE0": -0.86, "HISS": -0.83, "HSE06, relaxed": -0.37}, {"member": "cell 1, site 145 (Ga2Zn)", "r²SCAN": -1.56, "HSE06": -1.84, "DD-PBE0": -2.37, "HISS": -2.41, "HSE06, relaxed": -1.88}, {"member": "cell 1, site 87 (In2GaZn)", "r²SCAN": -0.43, "HSE06": -0.66, "DD-PBE0": -1.16, "HISS": -1.12, "HSE06, relaxed": -0.71}, {"member": "cell 2, site 142 (InGa2)", "r²SCAN": -0.13, "HSE06": -0.42, "DD-PBE0": -0.97, "HISS": -1.15, "HSE06, relaxed": -0.46}, {"member": "cell 2, site 85 (GaZn3)", "r²SCAN": -0.47, "HSE06": -0.73, "DD-PBE0": -1.25, "HISS": -1.22, "HSE06, relaxed": -0.75}, {"member": "cell 3, site 119 (InGaZn)", "r²SCAN": -0.71, "HSE06": -0.88, "DD-PBE0": -1.35, "HISS": -1.3, "HSE06, relaxed": -0.94}, {"member": "cell 3, site 142 (In2GaZn)", "r²SCAN": -0.82, "HSE06": -0.99, "DD-PBE0": -1.44, "HISS": -1.24, "HSE06, relaxed": -1.03}, {"member": "cell 3, site 156 (Ga3)", "r²SCAN": -0.6, "HSE06": -0.82, "DD-PBE0": -1.35, "HISS": -1.4, "HSE06, relaxed": -0.73}, {"member": "cell 4, site 145 (In2Ga)", "r²SCAN": 0.22, "HSE06": 0.06, "DD-PBE0": -0.42, "HSE06, relaxed": 0.04}, {"member": "cell 4, site 157 (Ga3)", "r²SCAN": -0.89, "HSE06": -1.06, "DD-PBE0": -1.54, "HISS": -1.45}, {"member": "cell 5, site 123 (InGa2)", "r²SCAN": -0.85, "HSE06": -1.12, "DD-PBE0": -1.66, "HISS": -1.67, "HSE06, relaxed": -1.15}, {"member": "cell 5, site 165 (Ga2Zn)", "r²SCAN": -1.44, "HSE06": -1.69, "DD-PBE0": -2.18, "HISS": -2.14, "HSE06, relaxed": -1.63}, {"member": "cell 5, site 78 (InGaZn2)", "r²SCAN": -1.06, "DD-PBE0": -1.89, "HISS": -1.86, "HSE06, relaxed": -1.39}, {"member": "cell 6, site 122 (Ga2Zn2)", "r²SCAN": -0.07, "HSE06": -0.2, "DD-PBE0": -0.66, "HISS": -0.53, "HSE06, relaxed": -0.26}, {"member": "cell 6, site 134 (Ga2Zn)", "r²SCAN": -1.19, "HSE06": -1.36, "DD-PBE0": -1.85, "HISS": -1.84, "HSE06, relaxed": -1.4}, {"member": "cell 6, site 142 (Ga2Zn)", "r²SCAN": -1.18, "HSE06": -1.3, "HISS": -1.62, "HSE06, relaxed": -1.34}, {"member": "cell 7, site 104 (Ga2Zn)", "r²SCAN": -0.16, "HSE06": -0.54, "DD-PBE0": -1.07, "HISS": -1.1, "HSE06, relaxed": -0.59}, {"member": "cell 7, site 155 (Ga3Zn)", "r²SCAN": -0.42, "HSE06": -0.63, "DD-PBE0": -1.12, "HISS": -1.0, "HSE06, relaxed": -0.64}, {"member": "cell 7, site 80 (In2Ga)", "HSE06": -1.19, "DD-PBE0": -1.71, "HISS": -1.73, "HSE06, relaxed": -1.22}, {"member": "cell 8, site 108 (GaZn3)", "r²SCAN": 0.33, "HSE06": 0.07, "DD-PBE0": -0.48, "HISS": -0.56, "HSE06, relaxed": 0.01}, {"member": "cell 8, site 142 (Ga3)", "r²SCAN": 0.79, "HSE06": 0.62, "DD-PBE0": 0.15, "HISS": 0.26, "HSE06, relaxed": 0.6}, {"member": "cell 8, site 146 (In2GaZn)", "r²SCAN": -1.0, "HSE06": -1.18, "HISS": -1.67, "HSE06, relaxed": -1.19}]}, {"quantity": "the barrier of the lowest hop found at charge +1 (H moves among the metals), in eV"}, {"quantity": "the barrier of the lowest hop found at charge +1 (from H on metal to a hydroxyl), in eV"}]}